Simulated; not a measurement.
{"formula": "C24H10Cl4N2", "space_group": "C2/c", "property": "orbital make-up of the electronic states", "method": {"name": "r²SCAN+rVV10, with Löwdin's projections of the states", "program": "our DFT code", "known_error": "In our tests on 61 crystals, our DFT code and VASP agreed within 0.05 eV on a centre and 1 point on a share nine times in ten, but another choice of orbitals often changes a share by 10 to 60% of itself, and typically moves a centre by 0.1 eV, or by 0.3 for an early metal's d and 0.7 for a metal's p."}, "notes": ["Our DFT code projects the states on free atoms' orbitals, made orthogonal by Löwdin's method, and our own script averages over energy, so counts and shares are approximate.", "A shell's centre is the mean energy of the middle 80% of its filled states, over all its element's atoms, and its marks are the means around their 10% and 90% points. Its count includes its share of the bonds, so a formally empty shell has one too.", "Energies are from the valence-band top, and states are counted down to −12 eV. A shell may have gaps between its marks, so its centre is a mean and needn't be a level. Weight in a distant band can pull a mark far out, and the centre too.", "The shares of the highest filled and the lowest empty state are means over any states that are degenerate with them. Those within 0.3 eV can differ, since a flatter band nearby can outweigh that state.", "The rest of the states lies in shells that aren't named, such as most elements' outer s, or in no orbital, as between the atoms."], "caution": "Some of these results are doubtful; see the notes after them.", "structure": {"cell": {"a": 11.682, "b": 15.601, "c": 10.491, "beta": 104.28}, "sites": [["C", "4e", 0, 0.1481, 0.25], ["C", "4e", 0, 0.3284, 0.25], ["C", "8f", 0.0437, 0.1928, 0.1563], ["C", "8f", 0.0452, 0.283, 0.1586], ["C", "8f", 0.0861, 0.1487, 0.059], ["C", "8f", 0.1473, 0.2826, 0.7379], ["C", "8f", 0.1534, 0.3715, 0.7342], ["C", "8f", 0.1809, 0.1413, 0.6462], ["C", "8f", 0.1851, 0.2329, 0.645], ["C", "8f", 0.1963, 0.413, 0.6385], ["C", "8f", 0.2186, 0.0941, 0.5556], ["C", "8f", 0.23, 0.2747, 0.5469], ["C", "8f", 0.2352, 0.3658, 0.5436], ["H", "8f", 0.1142, 0.2505, 0.8132], ["H", "8f", 0.125, 0.409, 0.8078], ["H", "8f", 0.1465, 0.1106, 0.7218], ["H", "8f", 0.201, 0.4825, 0.6368], ["H", "8f", 0.2134, 0.0246, 0.5563], ["N", "8f", 0.1201, 0.1147, 0.9774], ["Cl", "4e", 0, 0.039, 0.25], ["Cl", "4e", 0, 0.4376, 0.25], ["Cl", "8f", 0.1045, 0.3363, 0.0488]], "relaxed_in": "r²SCAN+rVV10", "starting_structure": "a measured one from the Crystallography Open Database"}, "values": {"filled_shells": {"C 2p": {"electrons_per_atom": 2.6, "centre_eV": -5.36, "lower_mark_eV": -9.8, "upper_mark_eV": -1.7}, "H 1s": {"electrons_per_atom": 0.7, "centre_eV": -6.15, "lower_mark_eV": -10.1, "upper_mark_eV": -3.4}, "N 2p": {"electrons_per_atom": 3.5, "centre_eV": -4.24, "lower_mark_eV": -5.2, "upper_mark_eV": -2.7}, "Cl 3p": {"electrons_per_atom": 4.9, "centre_eV": -4.41, "lower_mark_eV": -7.7, "upper_mark_eV": -2.5}}, "shares_within_0.3_eV_of_the_valence_band_top_percent": {"C 2p": 98, "Cl 3p": 1, "the rest": 1}, "shares_within_0.3_eV_of_the_conduction_band_bottom_percent": {"C 2p": 73, "N 2p": 15, "Cl 3p": 8, "the rest": 4}, "shares_of_the_highest_filled_state_percent": {"C 2p": 97, "Cl 3p": 2, "N 2p": 1, "the rest": 1}, "shares_of_the_lowest_empty_state_percent": {"C 2p": 73, "N 2p": 15, "Cl 3p": 7, "the rest": 5}}, "ground_state": {"method": "r²SCAN+rVV10", "program": "our DFT code", "energy_above_hull_meV_per_atom": 323, "magnetic_order": "none"}, "notes_on_the_results": {"notes": ["What a shell has below the lowest energy that is counted, as in the 2s bands of N, O and F, is left out, so its count can be short. That limit may run through a band here, so the marks and centres of H 1s may depend on it.", "The remaining notes are on the crystal's structure and ground state.", "Its volume ends 6% smaller than in the measured structure from which it began. The calculation leaves out thermal and zero-point expansion.", "In our tests on crystals of molecules, so narrow a gap in r²SCAN+rVV10 was typically 25 to 40% narrower than HSE06's, which may itself be too narrow."]}, "run_times": {"this_property": ["Our DFT code, r²SCAN+rVV10 single point with density of states (80 atoms, 3×3×3 k-mesh, 6×6×6 k-mesh for the density of states): 5.4 min on 16 vCPUs (Intel Xeon)."]}}